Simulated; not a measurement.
{"formula": "Ni5Pt3", "space_group": "Cmmm", "property": "magnetocrystalline anisotropy and orbital moments", "method": {"name": "r²SCAN with spin–orbit coupling, in the projected form, by second variation, summed by tetrahedra, without the spins' canting", "program": "dft", "known_error": "On 20 ferromagnetic metals in our tests, given their measured structures and orders, it had the measured easy direction for 16 and the anisotropy constant within a factor of two for 10, but another order can reverse its sign. r²SCAN has no unique form for spins that can tilt. On 60 random magnets with small cells, in the DFT code but with smearing, older PAW data and coarser k-meshes, the spin–orbit part in its multicollinear form, which we trust less, differed from the projected form's by a median of 21%, and had the other sign for 6."}, "notes": ["The anisotropy is for 0 K, and includes the dipolar energy. We haven't tested the orbital moments against measurements.", "An element's sites are numbered as they come in the structure.", "The remaining notes are on the crystal's structure and ground state.", "r²SCAN can give a metal moments that are too large, or that the real one lacks, and can choose the wrong order."], "caution": "Some of these results are doubtful; see the notes after them.", "values": {"anisotropy_constant_MJ_per_m3": 0.13, "anisotropy_energy_meV_per_magnetic_atom": 0.016, "easy_axis": "b", "hard_axis": "c", "direction_is_clear_of_the_k_point_error": false, "spin_magnetisation_T": 0.64, "orbital_moments_μB": {"spins along b": {"Ni1": 0.051, "Ni2": 0.01, "Ni3": 0.03, "Pt1": 0.125, "Pt2": 0.117}, "spins along a": {"Ni1": 0.013, "Ni2": 0.053, "Ni3": 0.054, "Pt1": 0.096, "Pt2": 0.104}}}, "structure": {"cell": {"a": 7.197, "b": 7.467, "c": 3.736}, "sites": [["Ni", "2a", 0, 0, 0], ["Ni", "4e", 0.25, 0.25, 0], ["Ni", "4h", 0.2504, 0, 0.5], ["Pt", "2b", 0.5, 0, 0], ["Pt", "4j", 0, 0.2387, 0.5]], "relaxed_in": "r²SCAN", "starting_structure": "a calculated one from the Alexandria database"}, "ground_state": {"method": "r²SCAN", "program": "dft", "energy_above_hull_meV_per_atom": 13, "magnetic_order": "ferromagnetic"}, "notes_on_the_results": {"notes": ["Spin–orbit coupling is added to the collinear state by second variation. In r²SCAN the spin moments within atomic spheres are Ni1 0.95, Ni2 0.93, Ni3 0.95, Pt1 0.40, Pt2 0.38 μB. The magnetic atoms are taken to be those of Ni1, Ni2 and Ni3.", "The easiest direction comes out as b. Spins along a cost 0.0157 meV per magnetic atom more, and along c, the hardest, 0.0955. The barrier between the first two is K = 0.125 MJ/m³, to within about 0.246 from the k-points and how they are summed. K is too near its error, so which direction is easier isn't settled.", "In meV per magnetic atom, the energy along a less that along b is made of −0.047 from spin–orbit coupling in second variation with smearing, +0.062 from removing the smearing and +0.000 from the dipolar fields between the atoms (without a sample's shape). Half the change in each element's spin–orbit energy is Ni −0.283, Pt +0.224. That splits what two elements cause together equally between them, and would add up to the first part if second order were exact. The shares leave out what removing the smearing adds, so they are at best a rough guide to which element causes the anisotropy.", "Orbital moments are means over a site's atoms, projected on orthogonalised (Löwdin) atomic orbitals, in second variation, and positive where parallel to the atom's spin.", "The anisotropy field 2|K|/M would be 0.49 T and the hardness 0.62, but no field, magnetic hardness or energy product is given as a value, since K's sign isn't settled.", "The elements' parts nearly cancel, so second variation may be far off a self-consistent result.", "The dipolar part is summed over the spin density of the run without spin–orbit coupling. It leaves out each atom's field on itself, taking an atom to be all the points that lie nearest to it.", "In its projected form, r²SCAN sees the spin density only along the direction that is being tested, so a tilt of the spins away from that direction has no exchange field. Symmetry lets the spins cant when they lie along some of these directions. The projected form leaves out the energy of that canting, which can exceed the whole anisotropy, and reverse its sign.", "By the DFT code's own check, second variation's spin–orbit part may be off even in sign, through terms of higher order in the coupling or too coarse a k-mesh.", "By the DFT code's own check, the state without spin–orbit coupling may be unstable. No lower one was sought, and it could have another anisotropy.", "The finest k-mesh has 11,664 points. The directions' energies are summed on it by tetrahedra, which have no smearing but converge more slowly with the k-mesh. The density, the spin and orbital moments and the elements' shares have a Gaussian smearing of 0.1 eV. The PAW data and the cutoff, of 627 eV, are the defaults of the DFT code."]}, "run_times": {"this_property": ["r²SCAN single point (8 atoms, 432 k-points, spin-polarised): 39 s on 4 vCPUs (Intel Xeon).", "NumPy and SciPy, dipolar sum over the spin density: 3 s on 4 vCPUs (Intel Xeon).", "r²SCAN single point with force-theorem magnetic anisotropy, continued from the converged state, 2 runs (8 atoms, 432 k-points, spin-polarised): 6.7 min (3,456-point k-mesh for the non-self-consistent bands) and 17 min (11,664-point k-mesh for the non-self-consistent bands) on 4 vCPUs (Intel Xeon).", "Together these used 96 vCPU-minutes."]}}